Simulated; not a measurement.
{"formula": "RbPt2O3", "space_group": "R-3m", "property": "spin–orbit splittings at the band edges", "method": {"name": "r²SCAN with spin–orbit coupling", "program": "dft", "known_error": "In our tests on 11 semiconductors with no atom heavier than tellurium, r²SCAN's split-off energies were typically 5% under the measured ones (in Carrier and Wei, arXiv:cond-mat/0403409), while its gaps are usually too narrow, and its spin splittings have had only one test against measurement (Sakano et al., arXiv:1205.3005)."}, "notes": ["The bands, and so the gap, were made self-consistent with spin–orbit coupling, with no atom moved.", "The crystal has an inversion, which with time reversal keeps every level twofold, so no band's spins are split.", "Coordinates of k are in the reciprocal axes of the conventional cell.", "The remaining notes are on the crystal's structure and ground state.", "In our tests on compounds of Rh, Ir, Pd, Pt or Au with oxygen or a halogen, the gap in r²SCAN was typically 30 to 50% narrower than HSE06's, which may itself be too wide.", "With spin–orbit coupling a gap in r²SCAN is usually too narrow, so it needn't be nearer the real one than the gap without."], "values": {"r²SCAN_gap_without_the_coupling_eV": 1.13, "r²SCAN_gap_with_the_coupling_eV": 0.84, "valence_top_at": "Γ", "conduction_bottom_at": "zone-boundary point k = (0, 0.5, 1)", "valence_spin_splitting_meV": 0, "valence_spin_splitting_coefficient_α_eV_Å": 0, "conduction_spin_splitting_meV": 0, "conduction_spin_splitting_coefficient_α_eV_Å": 0}, "structure": {"cell": {"a": 6.267, "c": 18.471}, "sites": [["Rb", "6c", 0, 0, 0.1776], ["Pt", "3a", 0, 0, 0], ["Pt", "9e", 0.5, 0, 0], ["O", "18h", 0.1661, 0.8339, 0.615]], "relaxed_in": "r²SCAN", "starting_structure": "a calculated one from the Alexandria database"}, "ground_state": {"method": "r²SCAN", "program": "dft", "energy_above_hull_meV_per_atom": 30, "magnetic_order": "none"}, "notes_on_the_results": {"notes": ["Without the coupling, neither edge is a threefold level that lies clear of the other bands, so no split-off energy is given."]}, "run_times": {"this_property": ["r²SCAN+SOC single point with band energies (12 atoms, 4×4×4 k-mesh, with a search for the band edges over many further k-points): 10 s on 16 vCPUs (Intel Xeon)."]}}